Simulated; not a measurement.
{"formula": "Li3N", "space_group": "P6/mmm", "property": "relaxed structure and ground state", "method": {"name": "optB86b-vdW", "program": "VASP 6.6.1", "in_general": "The crystal is relaxed with density functional theory in VASP, a plane-wave PAW code, using optB86b-vdW, a nonlocal van der Waals functional, with spin. DFT starts from a learned potential's guess (PET-MAD or PET-OMat) where that lies near the starting structure, and from the starting structure too where the guess goes far. A few collinear magnetic orders are tried wherever a moment survives, and the relaxation keeps the starting symmetry unless such an order lowers it. All this is at 0 K, for perfectly ordered crystals, without zero-point energy, spin–orbit coupling or a Hubbard U. VASP gives the energies, forces and stresses, and our own optimiser moves the atoms and the cell, with the stress corrected for the finite cutoff."}, "values": {"volume_Å3_per_atom": 10.99, "density_g_per_cm3": 1.32, "formation_energy_eV_per_atom": -0.46, "band_gap_eV": 1.1, "least_direct_gap_eV": 1.31, "magnetic_order": "none"}, "structure": {"cell": {"a": 3.625, "c": 3.862}, "sites": [["Li", "1a", 0, 0, 0], ["Li", "2d", "1/3", "2/3", 0.5], ["N", "1b", 0, 0, 0.5]], "relaxed_in": "optB86b-vdW", "starting_structure": "a measured one from the Crystallography Open Database", "before_relaxation": {"space_group": "P6/mmm", "cell": {"a": 3.677, "c": 3.88}, "sites": [["Li", "1a", 0, 0, 0], ["Li", "2d", "1/3", "2/3", 0.5], ["N", "1b", 0, 0, 0.5]]}}, "measured": ["Measured at an unlisted temperature: a = 3.677 Å and c = 3.880 Å (Cabana et al., Inorganic Chemistry, 2004; COD 4311893). The relaxed volume is 3.3% smaller."], "notes_on_the_results": {"notes": ["Relaxed Li₃N: space group P6/mmm, 4 atoms in the primitive cell, 10.99 Å³ per atom, 1.32 g/cm³", "Neighbours: Li1 has 2 N at 1.93 Å (180° apart). Li2 has 3 Li at 2.09 Å and 3 N at 2.09 Å. N has 8 Li (2 at 1.93 and 6 at 2.09 Å) [NLi₈ hexagonal bipyramid].", "Formation energy: −0.460 eV per atom, from bcc Li (space group Im-3m) and N₂ molecules.", "Magnetism: no moments survive from a start with parallel spins.", "Band gap (optB86b-vdW): 1.10 eV, indirect, from A to Γ. The least direct gap is 1.31 eV, at Γ."]}, "run_times": {"this_calculation": ["VASP, optB86b-vdW single point, 2 runs (4 atoms): 13 s (5×5×5 k-mesh, spin-polarised, light settings) and 15 s (8×8×8 k-mesh) on 16 vCPUs (Intel Xeon).", "The learned potential PET-OMat, finite-difference Hessian to precondition DFT's relaxation (4 atoms): 8 s on 4 vCPUs (AMD EPYC).", "VASP, optB86b-vdW relaxation (4 atoms, 5×5×5 k-mesh, 3 steps): 19 s on 16 vCPUs (Intel Xeon).", "VASP, optB86b-vdW single point with band energies (4 atoms, 294 k-points, bands at 140 k-points): 24 s on 16 vCPUs (Intel Xeon).", "Together these used 19 vCPU-minutes."]}}